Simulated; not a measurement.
{"series": "Guests put into the same voids of amorphous WN, in which only the guest changes", "guest": "Sb", "host": "amorphous WN", "what": "One extra Sb atom, put in turn into each cell's roomiest void and the roomiest that lies 4.5 Å or more from that, and the lowest way that was found out of the place in which it comes to rest. That can be the site of a host atom, which it has pushed away. These are single hops, often uphill or with neighbours moving too, and not a path across the film.", "method": "Plane-wave PAW DFT in our DFT code, in neutral cells at the host's own lattice, with a Gaussian smearing of 0.1 eV and no vibrational terms. r²SCAN relaxed the atoms to about 0.025 eV/Å, and ran climbing-image elastic bands to 0.06, at the one k-point (¼, ¼, ¼) and without the program's default test that a top has only one unstable direction. Its energies are single points with a search for lower electronic states, on a shifted 2×2×2 mesh, with a smooth cutoff centred on 510 eV, and are extrapolated to no smearing. PBEsol and RPBE have the same structures, scaled to the host's volume in that functional, with no relaxation or search of their own, so a very low barrier can come out negative. They start from r²SCAN's state, or for a foreign guest from V to Ni afresh, with a moment on it.", "search": "The learned potential PET-MAD-S 1.6 let the guest fall, up to six times, to any lower state that it found within 2 Å or behind a barrier under 0.3 eV. It then pulled it in up to 16 directions until it rested in a well 2 Å or more away, and relaxed up to six of those paths. r²SCAN ran up to four of the lowest. From r²SCAN's start, another learned potential then made bands to up to 32 points around the guest, and r²SCAN ran up to three of the lowest. Where r²SCAN met a lower start, both searches proposed again from there, for up to six rounds in all. r²SCAN's lowest band from the last start that moves the guest 1.8 Å or more is given, with any that ends in a well preferred. In 1 of the voids a like guest's result pointed to a much lower path or site, so its path, or its whole structure with this guest in its place, was tried too, with more rounds from any lower start. ", "definitions": "The solution energy is the cell's with the guest, less the host's and that of an atom of the guest's element. Where the host relaxed to a lower state once the guest was taken out, that state is the reference (host_settled_by_eV). The barrier is the path's top over its start, and the top over the element is the sum of those two. Any settling of the glass along the path counts in its top and end. Where the guest's resting place includes the chief moves of a still lower state, which the same cell reached once a guest was taken out in another run, that one is the reference (host_settled_in_another_run_by_eV). An element's reference is its crystal, relaxed in each functional: rhombohedral Sb. A rate is (kT/h) exp(−barrier/kT), with that prefactor assumed, for a guest that is already at the start. It ignores the hop back, and so is no rate of diffusion. Neighbours lie within 0.45 Å of the sum of the two covalent radii. Charges and volumes are Bader's, and are null where the program warned of unstable basins at or beside the guest, and for Be, whose charges proved erratic. Moments are Hirshfeld's, and in a host that is otherwise no magnet a small one on the cell alone may be an artefact. atoms_near lists those within 3.6 Å of the guest, by their x, y and z from it in Å. band is at the one k-point, and gives each image's distance of the guest from its start in Å, and its energy in eV. Of the other bands, an unfinished one was usually stopped as too high, so its top is no saddle, and one to no well ends under 0.05 eV below its top. band's_warnings are the program's own codes. estimated_change_at_a_relaxed_volume_eV comes from the pressures and the bulk modulus, and isn't included in any value.", "lab_check": "This missed its check. It rests on three loose measurements of Cu's activation energy, with a mark of 25% on average. The last probably includes the energy of solution, and our mean top over the element is 58% under it. We found no value that we could use for amorphous Ta–N, Ta–Si–N, Ti–Si–N, W–N or a carbide. In 32 scored cases in metallic glasses the same barrier was on average 53% off, and too low in all. So these single hops' barriers and rates shouldn't be taken for those of long-range diffusion. No solution energy was checked.", "known_errors": "Sites differ, so in nitrides and carbides a case's mean solution energy has a standard error of about 0.24 eV (34% of its typical size), and its mean barrier one of 0.23 eV (18%). In other hosts those are 0.16 eV (26%) and 0.18 eV (16%). A missed path leaves a barrier too high, and a missed site leaves a solution energy too high and usually its barrier too low. A settling of the glass that no run exposed counts as binding, and leaves a solution energy too low. The later rounds of the search lowered the first round's top by over 0.1 eV in 161 of 791 voids. In 5% of hops the motion across the top is chiefly the host's, so the barrier of the guest's own step may differ. In 15 cases, a search twice as hard from another seed moved 90 solution energies by a mean of 0.24 eV (31% of their mean size): 22 down and 14 up by over 0.1 eV, and at worst by 2.0. It moved 88 barriers by a mean of 0.29 eV (22% of their mean size): 22 down and 24 up by over 0.1 eV, and at worst by 2.5. It moved those 15 cases' mean barriers by a mean of 0.16 eV (12% of their mean size). Going from the one k-point to the mesh moved 1309 barriers of voids and vacancies by a mean of 0.05 eV (5% of their mean size), and a 3×3×3 mesh then moved 16 voids' barriers by a mean of 0.02 eV (1% of their mean size). VASP's r²SCAN, on the same structures, differed from 23 barriers by a mean of 0.005 eV (0.5% of their mean size). The test of a top's order left 13 voids' barriers unchanged, 12 of them in metallic glasses. Three more, in trial cells of nitrides, gave no comparison, as the repeat found a lower start. No larger cell was tried.", "the_host": {"cells": "3 periodic cells with no surface, chosen from four or five for a low energy and no strong Bragg peak, though so small a cell can be partly ordered or demixed. Learned potentials quenched them from the melt (NEP89, under 1 GPa, at about 200 and 500 K/ps; PET-MAD-S 1.6 at about 300 K/ps), with springs to keep hot anions from pairing. The learned PET-MAD-S 1.6 annealed each briefly and kept whichever of 360 or more local disturbances, swaps of unlike atoms among them, lowered it, and r²SCAN relaxed it to about zero stress. Such a glass can still settle further, and a deposited film can be more porous, less pure or crystalline.", "atoms_in_a_cell": {"N": 56, "W": 56}, "in_r²SCAN_without_spin": {"density_g_cm3": 14.01, "one_cell's_rough_bulk_modulus_GPa": 280, "states_at_the_Fermi_level_per_eV_and_atom": 0.3, "mean_Bader_charges_e": {"N": -1.47, "W": 1.47}}}, "over_the_voids": {"solution_energy_eV": {"count": 6, "mean": {"r²SCAN": 1.78, "PBEsol": 1.29, "RPBE": 2.02}, "r²SCAN's_range": [0.98], "r²SCAN's_standard_error": 0.21, "methods'_agreement_beyond_0.05_eV": {"on_each_member's_sign": {"agree": 6, "disagree": 0}, "on_each_pair's_order": {"agree": 13, "disagree": 1, "too_close_to_tell": 1}}}, "barrier_eV": {"count": 6, "mean": {"PBEsol": 2.26, "RPBE": 2.23}, "r²SCAN's_range": [0.72], "r²SCAN's_standard_error": 0.43, "methods'_agreement_beyond_0.05_eV": {"on_each_member's_sign": {"agree": 6, "disagree": 0}, "on_each_pair's_order": {"agree": 13, "disagree": 1, "too_close_to_tell": 1}}}, "top_over_the_element_eV": {"count": 6, "mean": {"r²SCAN": 4.14, "PBEsol": 3.55, "RPBE": 4.25}, "r²SCAN's_range": [2.58, 5.12], "r²SCAN's_standard_error": 0.41, "methods'_agreement_beyond_0.05_eV": {"on_each_member's_sign": {"agree": 6, "disagree": 0}, "on_each_pair's_order": {"agree": 13, "disagree": 1, "too_close_to_tell": 1}}}}, "voids": [{"cell": 1, "solution_energy_eV": {"r²SCAN": 1.84, "PBEsol": 1.18, "RPBE": 2.1}, "barrier_eV": {"r²SCAN": 3.28, "PBEsol": 3.07, "RPBE": 3.18}, "top_over_the_element_eV": {"r²SCAN": 5.12, "PBEsol": 4.25, "RPBE": 5.29}, "end_over_start_eV": {"r²SCAN": 2.32, "PBEsol": 2.12, "RPBE": 2.31}, "log10_of_the_hop's_rate_per_s": {"100 °C": {"r²SCAN": -31.4, "PBEsol": -28.6, "RPBE": -30.1, "spread": 2.8}, "400 °C": {"r²SCAN": -11.4, "PBEsol": -9.9, "RPBE": -10.7, "spread": 1.5}}, "host_settled_in_another_run_by_eV": {"r²SCAN": 0.11}, "in_r²SCAN": {"start's_distance_from_the_void_Å": 1.1, "at_the_start": {"neighbours": {"W": {"count": 7, "shortest_Å": 2.68, "mean_Å": 2.92}}, "charge_e": 0.1, "volume_Å³": 20.1, "moment_μB": 0.0}, "host_atoms_displaced_over_1_Å_at_the_start": {"N": 1, "W": 1}, "rise_in_the_cell's_pressure_on_insertion_GPa": 1.6, "estimated_change_at_a_relaxed_volume_eV": {"solution_energy": -0.05, "barrier": -0.01}, "at_the_top": {"neighbours": {"N": {"count": 1, "shortest_Å": 2.46, "mean_Å": 2.46}, "W": {"count": 7, "shortest_Å": 2.67, "mean_Å": 2.91}}, "charge_e": 0.03, "volume_Å³": 21.4, "moment_μB": 0.0}, "moving_most_across_the_top": "W, 2.9 Å from the guest", "at_the_end": {"neighbours": {"W": {"count": 7, "shortest_Å": 2.68, "mean_Å": 2.96}}, "charge_e": 0.08, "volume_Å³": 21.7, "moment_μB": 0.0}, "jump_Å": 2.76, "neighbours_left_behind": 4, "other_atoms_that_moved_over_1_Å": ["N 2.0", "W 1.8"], "band": [[0.0, 0.0], [0.2, 0.21], [0.3, 0.6], [0.5, 1.44], [0.6, 0.98], [0.6, 0.7], [0.6, 0.23], [1.4, 1.64], [2.0, 2.74], [2.4, 3.25], [2.8, 2.44]], "other_bands'_tops_eV": ["4.98", "4.98 (unfinished)"], "proposed_paths_that_gave_no_band": 2, "moved_with_spin": false, "rise_in_the_cell's_pressure_from_start_to_top_GPa": 0.1}}, {"cell": 1, "barrier_eV": {"PBEsol": 1.65, "RPBE": 1.77}, "end_over_start_eV": {"PBEsol": 1.4, "RPBE": 1.52}, "log10_of_the_hop's_rate_per_s": {"100 °C": {"r²SCAN": -9.9, "PBEsol": -9.4, "RPBE": -11.0, "spread": 1.6}, "400 °C": {"r²SCAN": 0.5, "PBEsol": 0.8, "RPBE": -0.1, "spread": 0.9}}, "host_settled_in_another_run_by_eV": {"r²SCAN": 0.18}, "in_r²SCAN": {"start's_distance_from_the_void_Å": 3.2, "at_the_start": {"neighbours": {"N": {"count": 2, "shortest_Å": 2.29, "mean_Å": 2.32}, "W": {"count": 8, "shortest_Å": 2.65, "mean_Å": 3.01}}, "charge_e": 0.61, "volume_Å³": 18.7, "moment_μB": 0.0}, "host_atoms_displaced_over_1_Å_at_the_start": {"N": 2, "W": 2}, "rise_in_the_cell's_pressure_on_insertion_GPa": 3.4, "estimated_change_at_a_relaxed_volume_eV": {"solution_energy": -0.16, "barrier": 0.01}, "at_the_top": {"neighbours": {"N": {"count": 2, "shortest_Å": 2.06, "mean_Å": 2.09}, "W": {"count": 5, "shortest_Å": 2.62, "mean_Å": 3.01}}, "charge_e": 1.28, "volume_Å³": 18.1, "moment_μB": 0.0}, "moving_most_across_the_top": "the guest", "at_the_end": {"neighbours": {"N": {"count": 3, "shortest_Å": 2.07, "mean_Å": 2.32}, "W": {"count": 4, "shortest_Å": 2.62, "mean_Å": 2.83}}, "charge_e": 1.08, "volume_Å³": 18.5, "moment_μB": 0.0}, "jump_Å": 2.23, "neighbours_left_behind": 8, "other_atoms_that_moved_over_1_Å": [], "band": [[0.0, 0.0], [0.4, 0.37], [0.8, 1.14], [1.3, 1.54], [1.7, 1.67], [2.0, 1.55], [2.2, 1.44]], "other_bands'_tops_eV": ["1.76", "1.87", "2.93 (unfinished)"], "moved_with_spin": false, "rise_in_the_cell's_pressure_from_start_to_top_GPa": -0.13}}, {"cell": 2, "doubts": ["Some of these results are doubtful; see the notes after them."], "solution_energy_eV": {"r²SCAN": 1.86, "PBEsol": 1.34, "RPBE": 2.13}, "barrier_eV": {"r²SCAN": 0.72, "PBEsol": 0.77, "RPBE": 0.81}, "top_over_the_element_eV": {"r²SCAN": 2.58, "PBEsol": 2.11, "RPBE": 2.95}, "end_over_start_eV": {"r²SCAN": -0.27, "PBEsol": -0.18, "RPBE": -0.11}, "log10_of_the_hop's_rate_per_s": {"100 °C": {"r²SCAN": 3.2, "PBEsol": 2.5, "RPBE": 1.9, "spread": 1.3}, "400 °C": {"r²SCAN": 7.8, "PBEsol": 7.4, "RPBE": 7.1, "spread": 0.7}}, "host_settled_by_eV": {"r²SCAN": 1.0}, "in_r²SCAN": {"start's_distance_from_the_void_Å": 2.1, "at_the_start": {"neighbours": {"N": {"count": 2, "shortest_Å": 2.15, "mean_Å": 2.33}, "W": {"count": 6, "shortest_Å": 2.72, "mean_Å": 3.01}}, "charge_e": 0.67, "volume_Å³": 19.8, "moment_μB": 0.0}, "host_atoms_displaced_over_1_Å_at_the_start": {"N": 5, "W": 4}, "rise_in_the_cell's_pressure_on_insertion_GPa": 1.48, "estimated_change_at_a_relaxed_volume_eV": {"solution_energy": -0.07, "barrier": 0.05}, "at_the_top": {"neighbours": {"N": {"count": 2, "shortest_Å": 2.11, "mean_Å": 2.2}, "W": {"count": 6, "shortest_Å": 2.74, "mean_Å": 3.1}}, "charge_e": 0.88, "volume_Å³": 19.5, "moment_μB": 0.0}, "moving_most_across_the_top": "N, 2.3 Å from the guest", "at_the_end": {"neighbours": {"N": {"count": 1, "shortest_Å": 2.18, "mean_Å": 2.18}, "W": {"count": 4, "shortest_Å": 2.65, "mean_Å": 2.9}}, "charge_e": 0.38, "volume_Å³": 22.1, "moment_μB": 0.0}, "jump_Å": 2.08, "neighbours_left_behind": 6, "other_atoms_that_moved_over_1_Å": ["N 2.1", "N 1.0"], "band": [[0.0, 0.0], [0.4, 0.48], [1.4, 0.59], [1.8, 0.56], [1.7, 0.58], [1.9, 0.57], [2.1, 0.71], [2.0, -0.22], [2.0, -0.77], [2.0, -0.71], [2.1, -0.3]], "band's_warnings": ["neb_end_point"], "other_bands'_tops_eV": ["0.90", "1.18 (to no well)", "1.84 (unfinished)", "4.98 (unfinished)"], "moved_with_spin": false, "rise_in_the_cell's_pressure_from_start_to_top_GPa": -0.91}, "notes_on_the_results": {"doubts": ["Between its ends the band dips 0.5 eV below both, so the barrier isn't that of leaving the lowest state on the way.", "The host settled by 1.0 eV around this guest, so its cell is no longer quite the one that other guests met."]}}, {"cell": 2, "doubts": ["Some of these results are doubtful; see the notes after them."], "solution_energy_eV": {"r²SCAN": 1.41, "PBEsol": 0.63, "RPBE": 1.78}, "barrier_eV": {"PBEsol": 3.36, "RPBE": 3.06}, "top_over_the_element_eV": {"PBEsol": 3.99, "RPBE": 4.84}, "end_over_start_eV": {"PBEsol": 3.4, "RPBE": 3.02}, "log10_of_the_hop's_rate_per_s": {"100 °C": {"r²SCAN": -35.9, "PBEsol": -32.5, "RPBE": -28.4, "spread": 7.5}, "400 °C": {"r²SCAN": -13.9, "PBEsol": -12.0, "RPBE": -9.7, "spread": 4.2}}, "host_settled_by_eV": {"r²SCAN": 0.69}, "in_r²SCAN": {"start's_distance_from_the_void_Å": 0.5, "at_the_start": {"neighbours": {"W": {"count": 7, "shortest_Å": 2.7, "mean_Å": 2.89}}, "charge_e": -0.16, "volume_Å³": 20.7, "moment_μB": 0.0, "atoms_near": "W -2.00 1.60 0.85; W 0.46 -2.63 0.48; N 0.74 -2.13 -1.52; W 1.25 -0.29 2.41; W 2.02 -0.54 -1.76; W -2.50 -1.34 -0.20; N -2.31 -0.35 1.67; N 1.63 1.64 1.74; N -0.91 0.39 -2.78; N -0.57 2.91 0.27; W 1.54 2.69 0.00; N 2.66 1.30 -0.94; N -3.14 0.72 -0.66; W -1.33 -2.00 2.46; W -0.42 -1.59 -3.08"}, "host_atoms_displaced_over_1_Å_at_the_start": {"N": 1, "W": 2}, "rise_in_the_cell's_pressure_on_insertion_GPa": 0.1, "estimated_change_at_a_relaxed_volume_eV": {"solution_energy": 0.0, "barrier": -0.04}, "at_the_top": {"neighbours": {"N": {"count": 3, "shortest_Å": 2.03, "mean_Å": 2.23}, "W": {"count": 5, "shortest_Å": 2.68, "mean_Å": 3.02}}, "charge_e": 0.98, "volume_Å³": 19.3, "moment_μB": 0.0}, "moving_most_across_the_top": "the guest", "at_the_end": {"neighbours": {"N": {"count": 3, "shortest_Å": 2.0, "mean_Å": 2.09}, "W": {"count": 6, "shortest_Å": 2.7, "mean_Å": 3.1}}, "charge_e": 1.32, "volume_Å³": 17.6, "moment_μB": 0.0}, "jump_Å": 2.94, "neighbours_left_behind": 5, "other_atoms_that_moved_over_1_Å": ["W 2.5", "N 2.2", "W 2.0", "W 1.2"], "band": [[0.0, 0.0], [0.2, 0.19], [0.5, 1.35], [0.5, 1.9], [0.3, 1.57], [1.3, 1.7], [1.8, 1.64], [1.9, 1.74], [2.1, 2.31], [2.7, 3.5], [2.9, 3.4]], "other_bands'_tops_eV": ["3.92 (unfinished)", "4.65 (unfinished)", "5.71 (unfinished)"], "moved_with_spin": false, "rise_in_the_cell's_pressure_from_start_to_top_GPa": 1.97}, "notes_on_the_results": {"doubts": ["The guest was still finding lower places when its search ended, so fewer ways out of the last were tried.", "The host settled by 0.7 eV around this guest, so its cell is no longer quite the one that other guests met."]}}, {"cell": 3, "solution_energy_eV": {"r²SCAN": 2.23, "RPBE": 2.28}, "barrier_eV": {"r²SCAN": 2.42, "PBEsol": 2.56, "RPBE": 2.29}, "top_over_the_element_eV": {"r²SCAN": 4.65, "PBEsol": 4.25, "RPBE": 4.56}, "end_over_start_eV": {"r²SCAN": 1.75, "PBEsol": 2.03, "RPBE": 1.66}, "log10_of_the_hop's_rate_per_s": {"100 °C": {"r²SCAN": -19.8, "PBEsol": -21.7, "RPBE": -18.0, "spread": 3.7}, "400 °C": {"r²SCAN": -5.0, "PBEsol": -6.0, "RPBE": -4.0, "spread": 2.0}}, "in_r²SCAN": {"start's_distance_from_the_void_Å": 1.6, "at_the_start": {"neighbours": {"W": {"count": 6, "shortest_Å": 2.73, "mean_Å": 2.82}}, "charge_e": -0.08, "volume_Å³": 21.0, "moment_μB": 0.0}, "host_atoms_displaced_over_1_Å_at_the_start": {"N": 1}, "rise_in_the_cell's_pressure_on_insertion_GPa": 3.89, "estimated_change_at_a_relaxed_volume_eV": {"solution_energy": -0.23, "barrier": -0.15}, "at_the_top": {"neighbours": {"W": {"count": 9, "shortest_Å": 2.62, "mean_Å": 2.98}}, "charge_e": 0.13, "volume_Å³": 19.5, "moment_μB": 0.0}, "moving_most_across_the_top": "N, 2.7 Å from the guest", "at_the_end": {"neighbours": {"W": {"count": 9, "shortest_Å": 2.64, "mean_Å": 2.97}}, "charge_e": -0.13, "volume_Å³": 21.2, "moment_μB": 0.0}, "jump_Å": 2.58, "neighbours_left_behind": 3, "other_atoms_that_moved_over_1_Å": ["N 2.2", "N 1.4", "N 1.3", "W 1.3"], "band": [[0.0, 0.0], [0.3, 0.73], [0.5, 0.56], [0.6, 1.58], [0.6, 1.33], [0.6, 1.74], [1.8, 2.04], [1.9, 2.32], [2.1, 2.5], [2.3, 1.98], [2.6, 1.77]], "other_bands'_tops_eV": ["3.55 (unfinished)"], "moved_with_spin": false, "rise_in_the_cell's_pressure_from_start_to_top_GPa": 1.11}}, {"cell": 3, "solution_energy_eV": {"r²SCAN": 0.98, "PBEsol": 0.78, "RPBE": 1.33}, "barrier_eV": {"r²SCAN": 2.4, "PBEsol": 2.16, "RPBE": 2.27}, "top_over_the_element_eV": {"r²SCAN": 3.38, "PBEsol": 2.94, "RPBE": 3.59}, "end_over_start_eV": {"r²SCAN": 1.94, "PBEsol": 1.74, "RPBE": 1.77}, "log10_of_the_hop's_rate_per_s": {"100 °C": {"r²SCAN": -19.5, "PBEsol": -16.2, "RPBE": -17.7, "spread": 3.3}, "400 °C": {"r²SCAN": -4.8, "PBEsol": -3.0, "RPBE": -3.8, "spread": 1.8}}, "in_r²SCAN": {"start's_distance_from_the_void_Å": 0.4, "at_the_start": {"neighbours": {"W": {"count": 6, "shortest_Å": 2.66, "mean_Å": 2.85}}, "charge_e": -0.16, "volume_Å³": 22.4, "moment_μB": 0.0, "atoms_near": "W -0.58 -0.26 -2.59; W 1.97 0.94 1.56; N -2.66 -0.30 0.49; N -0.61 -1.48 2.28; W 2.17 -1.33 -1.41; W -2.08 -2.02 -0.32; W -0.74 0.53 2.80; W 0.69 2.86 -0.42; N 0.28 2.15 2.07; N 1.22 -2.87 0.09; N 1.71 0.12 -2.68; N 2.30 -1.00 2.43; N -2.41 -1.44 -2.14"}, "host_atoms_displaced_over_1_Å_at_the_start": {"N": 5, "W": 2}, "rise_in_the_cell's_pressure_on_insertion_GPa": 4.3, "estimated_change_at_a_relaxed_volume_eV": {"solution_energy": -0.28, "barrier": 0.11}, "at_the_top": {"neighbours": {"W": {"count": 8, "shortest_Å": 2.63, "mean_Å": 2.94}}, "charge_e": -0.28, "volume_Å³": 22.4, "moment_μB": 0.0}, "moving_most_across_the_top": "W, 2.9 Å from the guest", "at_the_end": {"neighbours": {"W": {"count": 8, "shortest_Å": 2.59, "mean_Å": 2.93}}, "charge_e": -0.06, "volume_Å³": 20.0, "moment_μB": 0.0}, "jump_Å": 1.91, "neighbours_left_behind": 2, "other_atoms_that_moved_over_1_Å": ["W 1.5"], "band": [[0.0, 0.0], [0.4, 0.18], [0.9, 0.37], [1.1, 0.73], [1.3, 0.73], [1.3, 1.11], [1.4, 2.13], [1.4, 2.31], [1.6, 2.1], [1.9, 1.84]], "proposed_paths_that_gave_no_band": 1, "moved_with_spin": false, "rise_in_the_cell's_pressure_from_start_to_top_GPa": -0.97}}], "run_times": ["a search for paths on the learned potential PET-MAD-S 1.6 (113 atoms): 4,715 s on 16 vCPUs (AMD EPYC).", "r²SCAN relaxations and elastic bands in our DFT code, for a guest in a void, 15 runs (113 atoms): 23 to 124 s each on one H100.", "searches for saddles and their ends with a learned potential, and not DFT, 12 runs (113 atoms): 49 to 167 s each on one shared H100.", "r²SCAN relaxations and elastic bands in our DFT code, for a guest in a void, 8 runs (113 atoms): 399 to 3,141 s each on 16 vCPUs (AMD EPYC 9755, Intel Xeon, Intel Xeon 6975P-C).", "a search for paths on the learned potential PET-MAD-S 1.6, 5 runs (113 atoms): 3,470 to 5,191 s each on 4 vCPUs (AMD EPYC, AMD EPYC 9755).", "searches for lower electronic states, and single points in r²SCAN, PBEsol and RPBE, in our DFT code, 8 runs (112 to 113 atoms): 30 to 104 s each on one H100.", "searches for lower electronic states, and single points in r²SCAN, PBEsol and RPBE, in our DFT code, 2 runs (113 atoms): 3,109 to 3,879 s each on 16 vCPUs (AMD EPYC 9755, Intel Xeon).", "r²SCAN relaxation of an element's crystal in our DFT code (2 atoms): 18 s on 8 vCPUs (AMD EPYC).", "PBEsol relaxation of an element's crystal in our DFT code (2 atoms): 12 s on 8 vCPUs (AMD EPYC).", "RPBE relaxation of an element's crystal in our DFT code (2 atoms): 16 s on 8 vCPUs (AMD EPYC).", "searches for lower electronic states, and single points in r²SCAN, PBEsol and RPBE, in our DFT code (112 atoms): 30 s on one H200."]}